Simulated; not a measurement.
{"formula": "CaCO3", "space_group": "P-1", "property": "infrared spectrum", "method": {"name": "r²SCAN, from the harmonic vibrations at Γ and the Born charges", "program": "dft", "known_error": "In our tests of r²SCAN on 200 measured infrared and Raman lines of 41 crystals, half of the frequencies were within 1.6% and nine in ten within 7%, soft ones worst, but no intensity was compared with a measurement."}, "notes": ["By symmetry, the optical modes are 30Ag, seen in Raman spectra alone; and 27Au, seen in infrared spectra alone.", "Only a few kinds of bond are examined in naming a mode's motion, so it may also stretch others.", "The lines are at their harmonic, transverse frequencies. Stability away from Γ wasn't calculated. Intensities are areas, averaged over directions and for a mole of the formula as it's written. A relative one has the largest as 100, and is null where symmetry forbids the line. Only the main shares of the kinetic energy are given.", "The remaining notes are on the crystal's structure and ground state.", "The gap in r²SCAN is typically 20 to 30% too narrow, by our tests."], "caution": "Some of these results are doubtful; see the notes after them.", "structure": {"cell": {"a": 6.211, "b": 6.416, "c": 6.429, "alpha": 94.12, "beta": 105.74, "gamma": 106.44}, "sites": [["Ca", "2i", 0.0409, 0.2642, 0.3273], ["Ca", "2i", 0.4521, 0.8081, 0.222], ["C", "2i", 0.0105, 0.2408, 0.7767], ["C", "2i", 0.4795, 0.2691, 0.2649], ["O", "2i", 0.0431, 0.7717, 0.0467], ["O", "2i", 0.0837, 0.6494, 0.3629], ["O", "2i", 0.1422, 0.1372, 0.7227], ["O", "2i", 0.3802, 0.1372, 0.3802], ["O", "2i", 0.389, 0.7958, 0.8329], ["O", "2i", 0.438, 0.45, 0.2477]], "relaxed_in": "r²SCAN", "starting_structure": "a calculated one from the Materials Project"}, "values": {"infrared_active_lines": 27, "strongest_line_cm-1": 1386, "its_intensity_km_per_mol": 825, "total_intensity_km_per_mol": 3787, "highest_polar_longitudinal_frequency_cm-1": 1632, "lines": [{"frequency_cm-1": 90, "symmetry": "Au", "relative_intensity": 1, "raman_active": false, "kinetic_energy": "O 73%, Ca 19%"}, {"frequency_cm-1": 92, "symmetry": "Ag", "relative_intensity": null, "raman_active": true, "kinetic_energy": "O 50%, Ca 43%"}, {"frequency_cm-1": 106, "symmetry": "Ag", "relative_intensity": null, "raman_active": true, "kinetic_energy": "O 54%, Ca 36%"}, {"frequency_cm-1": 110, "symmetry": "Au", "relative_intensity": 0, "raman_active": false, "kinetic_energy": "O 92%", "motion": "turns CO₃ groups"}, {"frequency_cm-1": 122, "symmetry": "Ag", "relative_intensity": null, "raman_active": true, "kinetic_energy": "O 62%, Ca 25%", "motion": "shifts CO₃ groups"}, {"frequency_cm-1": 128, "symmetry": "Au", "relative_intensity": 2, "raman_active": false, "kinetic_energy": "O 78%, Ca 20%", "motion": "turns CO₃ groups"}, {"frequency_cm-1": 130, "symmetry": "Ag", "relative_intensity": null, "raman_active": true, "kinetic_energy": "Ca 47%, O 47%"}, {"frequency_cm-1": 146, "symmetry": "Au", "relative_intensity": 0, "raman_active": false, "kinetic_energy": "Ca 50%, O 43%"}, {"frequency_cm-1": 155, "symmetry": "Ag", "relative_intensity": null, "raman_active": true, "kinetic_energy": "O 87%", "motion": "turns CO₃ groups"}, {"frequency_cm-1": 157, "symmetry": "Au", "relative_intensity": 5, "raman_active": false, "kinetic_energy": "O 62%, Ca 35%"}, {"frequency_cm-1": 161, "symmetry": "Ag", "relative_intensity": null, "raman_active": true, "kinetic_energy": "O 70%, Ca 25%"}, {"frequency_cm-1": 168, "symmetry": "Ag", "relative_intensity": null, "raman_active": true, "kinetic_energy": "O 59%, Ca 40%"}, {"frequency_cm-1": 182, "symmetry": "Au", "relative_intensity": 8, "raman_active": false, "kinetic_energy": "O 65%, Ca 32%"}, {"frequency_cm-1": 196, "symmetry": "Ag", "relative_intensity": null, "raman_active": true, "kinetic_energy": "Ca 56%, O 35%"}, {"frequency_cm-1": 199, "symmetry": "Ag", "relative_intensity": null, "raman_active": true, "kinetic_energy": "O 69%, Ca 21%"}, {"frequency_cm-1": 203, "symmetry": "Au", "relative_intensity": 15, "raman_active": false, "kinetic_energy": "O 50%, Ca 46%"}, {"frequency_cm-1": 213, "symmetry": "Ag", "relative_intensity": null, "raman_active": true, "kinetic_energy": "Ca 58%, O 35%"}, {"frequency_cm-1": 215, "symmetry": "Au", "relative_intensity": 2, "raman_active": false, "kinetic_energy": "Ca 63%, O 29%"}, {"frequency_cm-1": 225, "symmetry": "Ag", "relative_intensity": null, "raman_active": true, "kinetic_energy": "O 50%, Ca 44%"}, {"frequency_cm-1": 233, "symmetry": "Au", "relative_intensity": 4, "raman_active": false, "kinetic_energy": "O 75%, Ca 21%"}, {"frequency_cm-1": 240, "symmetry": "Ag", "relative_intensity": null, "raman_active": true, "kinetic_energy": "O 57%, Ca 35%"}, {"frequency_cm-1": 249, "symmetry": "Ag", "relative_intensity": null, "raman_active": true, "kinetic_energy": "O 66%, Ca 26%"}, {"frequency_cm-1": 255, "symmetry": "Au", "relative_intensity": 8, "raman_active": false, "kinetic_energy": "O 63%, Ca 28%"}, {"frequency_cm-1": 261, "symmetry": "Ag", "relative_intensity": null, "raman_active": true, "kinetic_energy": "O 59%, Ca 35%"}, {"frequency_cm-1": 263, "symmetry": "Au", "relative_intensity": 4, "raman_active": false, "kinetic_energy": "O 53%, Ca 42%"}, {"frequency_cm-1": 276, "symmetry": "Au", "relative_intensity": 11, "raman_active": false, "kinetic_energy": "O 74%, Ca 24%", "motion": "turns CO₃ groups"}, {"frequency_cm-1": 284, "symmetry": "Au", "relative_intensity": 17, "raman_active": false, "kinetic_energy": "O 61%, Ca 32%"}, {"frequency_cm-1": 284, "symmetry": "Ag", "relative_intensity": null, "raman_active": true, "kinetic_energy": "O 66%, Ca 28%"}, {"frequency_cm-1": 299, "symmetry": "Au", "relative_intensity": 9, "raman_active": false, "kinetic_energy": "O 66%, Ca 29%"}, {"frequency_cm-1": 302, "symmetry": "Ag", "relative_intensity": null, "raman_active": true, "kinetic_energy": "O 65%, Ca 30%"}, {"frequency_cm-1": 306, "symmetry": "Ag", "relative_intensity": null, "raman_active": true, "kinetic_energy": "O 71%, Ca 24%"}, {"frequency_cm-1": 310, "symmetry": "Au", "relative_intensity": 19, "raman_active": false, "kinetic_energy": "O 59%, Ca 36%"}, {"frequency_cm-1": 322, "symmetry": "Ag", "relative_intensity": null, "raman_active": true, "kinetic_energy": "O 81%, Ca 17%", "motion": "turns CO₃ groups"}, {"frequency_cm-1": 677, "symmetry": "Au", "relative_intensity": 0, "raman_active": false, "kinetic_energy": "O 91%", "motion": "bends CO₃ groups"}, {"frequency_cm-1": 681, "symmetry": "Au", "relative_intensity": 0, "raman_active": false, "kinetic_energy": "O 92%", "motion": "bends CO₃ groups"}, {"frequency_cm-1": 682, "symmetry": "Ag", "relative_intensity": null, "raman_active": true, "kinetic_energy": "O 91%", "motion": "bends CO₃ groups"}, {"frequency_cm-1": 683, "symmetry": "Ag", "relative_intensity": null, "raman_active": true, "kinetic_energy": "O 91%", "motion": "bends CO₃ groups"}, {"frequency_cm-1": 723, "symmetry": "Ag", "relative_intensity": null, "raman_active": true, "kinetic_energy": "O 92%", "motion": "bends CO₃ groups"}, {"frequency_cm-1": 730, "symmetry": "Au", "relative_intensity": 0, "raman_active": false, "kinetic_energy": "O 90%", "motion": "bends CO₃ groups"}, {"frequency_cm-1": 731, "symmetry": "Au", "relative_intensity": 0, "raman_active": false, "kinetic_energy": "O 90%", "motion": "bends CO₃ groups"}, {"frequency_cm-1": 732, "symmetry": "Ag", "relative_intensity": null, "raman_active": true, "kinetic_energy": "O 91%", "motion": "bends CO₃ groups"}, {"frequency_cm-1": 855, "symmetry": "Au", "relative_intensity": 9, "raman_active": false, "kinetic_energy": "C 80%, O 20%", "motion": "bends CO₃ groups"}, {"frequency_cm-1": 857, "symmetry": "Ag", "relative_intensity": null, "raman_active": true, "kinetic_energy": "C 78%, O 22%", "motion": "bends CO₃ groups"}, {"frequency_cm-1": 858, "symmetry": "Ag", "relative_intensity": null, "raman_active": true, "kinetic_energy": "C 78%, O 22%", "motion": "bends CO₃ groups"}, {"frequency_cm-1": 860, "symmetry": "Au", "relative_intensity": 2, "raman_active": false, "kinetic_energy": "C 78%, O 22%", "motion": "bends CO₃ groups"}, {"frequency_cm-1": 1095, "symmetry": "Au", "relative_intensity": 0, "raman_active": false, "kinetic_energy": "O 98%", "motion": "stretches C–O symmetrically"}, {"frequency_cm-1": 1098, "symmetry": "Ag", "relative_intensity": null, "raman_active": true, "kinetic_energy": "O 99%", "motion": "stretches C–O symmetrically"}, {"frequency_cm-1": 1102, "symmetry": "Au", "relative_intensity": 1, "raman_active": false, "kinetic_energy": "O 99%", "motion": "stretches C–O symmetrically"}, {"frequency_cm-1": 1106, "symmetry": "Ag", "relative_intensity": null, "raman_active": true, "kinetic_energy": "O 99%", "motion": "stretches C–O symmetrically"}, {"frequency_cm-1": 1386, "symmetry": "Au", "relative_intensity": 100, "raman_active": false, "kinetic_energy": "C 74%, O 26%", "motion": "stretches C–O antisymmetrically"}, {"frequency_cm-1": 1399, "symmetry": "Au", "relative_intensity": 91, "raman_active": false, "kinetic_energy": "C 73%, O 27%", "motion": "stretches C–O antisymmetrically"}, {"frequency_cm-1": 1412, "symmetry": "Ag", "relative_intensity": null, "raman_active": true, "kinetic_energy": "C 72%, O 27%", "motion": "stretches C–O antisymmetrically"}, {"frequency_cm-1": 1425, "symmetry": "Ag", "relative_intensity": null, "raman_active": true, "kinetic_energy": "C 72%, O 27%", "motion": "stretches C–O antisymmetrically"}, {"frequency_cm-1": 1497, "symmetry": "Au", "relative_intensity": 52, "raman_active": false, "kinetic_energy": "C 71%, O 29%", "motion": "stretches C–O antisymmetrically"}, {"frequency_cm-1": 1521, "symmetry": "Ag", "relative_intensity": null, "raman_active": true, "kinetic_energy": "C 72%, O 27%", "motion": "stretches C–O antisymmetrically"}, {"frequency_cm-1": 1525, "symmetry": "Au", "relative_intensity": 97, "raman_active": false, "kinetic_energy": "C 72%, O 28%", "motion": "stretches C–O antisymmetrically"}, {"frequency_cm-1": 1537, "symmetry": "Ag", "relative_intensity": null, "raman_active": true, "kinetic_energy": "C 72%, O 28%", "motion": "stretches C–O antisymmetrically"}]}, "ground_state": {"method": "r²SCAN", "program": "dft", "energy_above_hull_meV_per_atom": 0, "magnetic_order": "none"}, "notes_on_the_results": {"notes": ["The second strongest line, at 1525 cm⁻¹, is 97% as strong as the strongest, so a small error could make them change places.", "The Born charges, as means over directions and each element's atoms, are 2.50 for Ca, 2.25 for C and −1.58 for O. A line's dipole needn't follow from the mean Born charges, since their principal values run from 0.37 to 3.35 for C and from −2.77 to −0.73 for O."]}, "run_times": {"this_property": ["r²SCAN DFPT Γ-point phonons, permittivity and Born charges with their ground state (20 atoms, 48 k-points, further k-points of its own for the field's response): 39 s on 16 vCPUs (AMD EPYC)."]}}